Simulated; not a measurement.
{"formula": "GeIrS3", "space_group": "P2_1/m", "property": "one free layer's structure and bands, and the energy to peel it off the crystal", "method": {"name": "r²SCAN+rVV10", "program": "dft", "known_error": "In our tests its exfoliation energies lay within the wide scatter of measurements for three crystals and 35% under the one measurement for a fourth, and of gapless layers only graphene has been compared, whose work function it put 0.3 eV too low."}, "notes": ["The layer's values leave out spin–orbit coupling.", "The shortest contact between the crystal's layers is S–S.", "The layer was relaxed with about 14 Å of vacuum between its images, keeping its symmetry, and wasn't tested for distortions or unstable vibrations. Its cell is converged to about 0.3% by its stress, with any steps made between relaxations in fixed cells.", "The space group and the ground state are the bulk crystal's, as are the sizes of the errors in the later notes, though their warnings about the method hold for the layer too."], "caution": "Some of these results are doubtful; see the notes after them.", "structure": {"free_layer": {"layer_group_in_its_standard_setting": "p2_1/m11", "cell": {"a": 3.544, "b": 6.128, "gamma": 90.0}, "columns": ["element", "x", "y", "height_Å"], "atoms": [["Ge", 0.25, 0.9283, -1.732], ["Ge", 0.75, 0.0717, 1.732], ["Ir", 0.75, 0.4282, -1.506], ["Ir", 0.25, 0.5718, 1.506], ["S", 0.75, 0.108, -2.842], ["S", 0.25, 0.5877, -2.74], ["S", 0.25, 0.2908, -0.153], ["S", 0.75, 0.7092, 0.153], ["S", 0.75, 0.4123, 2.74], ["S", 0.25, 0.892, 2.842]], "relaxed_in": "r²SCAN+rVV10"}, "bulk_crystal": {"cell": {"a": 6.128, "b": 3.544, "c": 8.623, "beta": 91.56}, "sites": [["Ge", "2e", 0.0825, 0.25, 0.201], ["Ir", "2e", 0.4199, 0.25, 0.8254], ["S", "2e", 0.0936, 0.25, 0.6714], ["S", "2e", 0.4273, 0.25, 0.3185], ["S", "2e", 0.7099, 0.25, 0.0165]], "relaxed_in": "r²SCAN+rVV10", "starting_structure": "a calculated one from the Alexandria database"}}, "values": {"exfoliation_energy_meV_per_Å2": 21.1, "exfoliation_energy_meV_per_atom": 46, "exfoliation_energy_from_a_better_stacking_meV_per_Å2": 23.9, "layer_band_gap_eV": 0.0, "layer_states_at_fermi_level_per_eV_per_atom": 0.18, "layer_band_overlap_eV": 0.52, "layer_work_function_eV": 5.69, "layer_magnetic_order": "none", "layer_thickness_between_outermost_nuclei_Å": 5.68, "layer_strain_when_freed_percent": 0.0, "layer_spacing_in_the_crystal_Å": 8.62, "shortest_contact_between_layers_Å": 3.61}, "ground_state": {"method": "r²SCAN+rVV10", "program": "dft", "energy_above_hull_meV_per_atom": 107, "magnetic_order": "none"}, "notes_on_the_results": {"notes": ["By an estimate from runs of rigid layers, the crystal would gain 2.7 meV/Å² by sliding its layers to another stacking.", "The layer's bands overlap only slightly, and the method makes gaps too narrow, so the real layer may have one."]}, "run_times": {"this_property": ["r²SCAN+rVV10 single point, 14 runs (10 atoms): from 11 s to 33 s (both of those: 1,152 k-points) on 16 vCPUs (AMD EPYC), summing to 5.1 min.", "r²SCAN+rVV10 relaxation in a fixed cell, 3 runs (10 atoms, 144 k-points, cell with vacuum): from 14 s to 22 s (both of those: 5 steps) on 16 vCPUs (AMD EPYC), summing to 52 s.", "r²SCAN+rVV10 single point with band energies, 2 runs (10 atoms, 144 k-points, cell with vacuum): 11 s (bands at 15 k-points) and 17 s (bands at 144 k-points) on 16 vCPUs (AMD EPYC).", "Together these used 1.7 vCPU-hours."]}}